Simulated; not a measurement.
{"conductor": "ZrN (rock salt)", "space_group": "Fm-3m (225)", "shape": "a free-standing (100) film", "atoms_in_the_bare_cut's_repeat": "Zr5N5", "nominal_thickness_nm_at_r²SCAN's_lattice": 1.15, "series": ["The (100) films of ZrN (rock salt)", "Conductors' bare films of about 1.15 nm in thickness"], "about": "The ballistic conductance counts the channels that are open along the current, with the atoms at rest. It's the most that this perfect periodic structure could pass, with ideal contacts, and isn't a resistivity: a real line conducts far less once it's longer than a mean free path, and roughness can scatter its surface's states most.", "method": "Plane-wave PAW DFT in VASP, in r²SCAN, PBEsol, RPBE and PBEsol+SOC, at 450 eV, with the datasets N and Zr_sv, about 15 Å of vacuum and no dipole correction. The structure is r²SCAN's, and in PBEsol and RPBE it's scaled evenly to that method's own bulk volume, without being relaxed again. PBEsol+SOC adds spin–orbit coupling to PBEsol's converged potential, without further self-consistency. The self-consistent run, which gives the work function, has a Gaussian smearing of 0.06 eV, and k-points that span 60 Å or more. In its fixed potential we took the bands and their slopes at 777 k-points in r²SCAN, on a mesh that is 3 times as fine near the Fermi level. Our own script then continued each level linearly across its cell of that mesh, found the chemical potential at 300 K, and averaged the number of open channels over the electrons' energies. The bulk's values are calculated likewise, along the same direction. The nominal thickness is that of a layer that holds the conductor's atoms at the bulk's mean volume for an atom. The excess energy is at 0 K, over as much of the bulk crystal as its atoms make. 1 fΩ m² is 10⁻¹⁵ Ω m², and one quantum is 77.5 µS.", "structure_found_by": "It's a flat cut through the crystal. It keeps r²SCAN's bulk lattice along its plane, in the shortest repeat. PBEsol relaxed all its atoms, both as cut and from a shaken start with no symmetry. The shaken one ended no lower, to within 5 meV, so r²SCAN then relaxed the other. Longer repeats and other packings weren't searched, so it needn't be the lowest form, and a real film might reconstruct or break up. r²SCAN's relaxation has 0.1 eV of smearing, and k-points that span 40 Å or more. With those it also tried a start with parallel moments and one with mixed signs. No moment of 0.1 μB stayed that lowers the cell by 3 meV, so the final runs start with no spin.", "tests": "Our sums gave free electrons' exact conductance within 1% in one, two and three dimensions, but they can miscount at a node or a small gap, usually upwards, unless the mesh there is very fine. Several metals' bulk conductances are within about 1% of those that a second code, our DFT code, gave by another method, and CoSi's and CuAl2's within 3%. A finer mesh moved most tested bulks' by at most about 1%. In seven films, of Cu, Ru, Mo, NiAl, MoP, CoSi and NbAs, a cutoff of 600 eV, 5 Å more vacuum, denser k-points or a finer mesh for the bands moved r²SCAN's conductance by at most 1.1%, its excess energy by 0.4% and its work function by 0.03 eV (0.7%). ", "lab_check": "The conductance hasn't been checked against measurements. The work functions missed our check, on 24 clean faces of ten elements, in films of 1.5 nm or more, against Derry, Kern and Worth's recommended values (as arXiv:1902.07811 quotes them). On average r²SCAN's were 0.28 eV (5.9%) off, PBEsol's 0.20 eV (4.2%) and RPBE's 0.41 eV (8.7%), mostly too low, where our mark was 5%. Their changes between faces were 38 to 43% off, against a mark of 35%, though about 89% had the right sign.", "results": {"r²SCAN": {"ballistic_conductance_along": {"[011]": {"in_quanta_of_2e2_over_h_per_nm_of_width": 14.5, "per_area_of_the_cross_section_per_fOhm_m2": 0.981, "the_bulk's_per_fOhm_m2": 1.13, "over_the_bulk's": 0.87, "quanta_with_the_chemical_potential_shifted_by_eV": {"-0.2": 14.6, "-0.1": 15.1, "+0.1": 15.2, "+0.2": 15.0}, "conductivity_over_the_bulk's_if_all_states_had_one_lifetime": 0.779}, "[001]": {"in_quanta_of_2e2_over_h_per_nm_of_width": 13.7, "per_area_of_the_cross_section_per_fOhm_m2": 0.924, "the_bulk's_per_fOhm_m2": 1.05, "over_the_bulk's": 0.88, "quanta_with_the_chemical_potential_shifted_by_eV": {"-0.2": 13.9, "-0.1": 14.2, "+0.1": 14.2, "+0.2": 14.1}, "conductivity_over_the_bulk's_if_all_states_had_one_lifetime": 0.779}}, "density_of_states_at_the_chemical_potential_per_eV_and_atom_of_the_conductor": 0.318, "the_bulk's_density_of_states": 0.323, "work_function_eV": 2.17, "excess_energy_eV_per_atom": 0.203, "excess_energy_per_nominal_surface_J_m2": 1.55}, "PBEsol": {"lengths_scaled_by": 0.9931, "ballistic_conductance_along": {"[011]": {"in_quanta_of_2e2_over_h_per_nm_of_width": 15.0, "per_area_of_the_cross_section_per_fOhm_m2": 1.02, "the_bulk's_per_fOhm_m2": 1.14, "over_the_bulk's": 0.891, "quanta_with_the_chemical_potential_shifted_by_eV": {"-0.2": 15.0, "-0.1": 15.4, "+0.1": 15.5, "+0.2": 15.5}, "conductivity_over_the_bulk's_if_all_states_had_one_lifetime": 0.8}, "[001]": {"in_quanta_of_2e2_over_h_per_nm_of_width": 14.0, "per_area_of_the_cross_section_per_fOhm_m2": 0.954, "the_bulk's_per_fOhm_m2": 1.06, "over_the_bulk's": 0.902, "quanta_with_the_chemical_potential_shifted_by_eV": {"-0.2": 14.1, "-0.1": 14.4, "+0.1": 14.4, "+0.2": 14.5}, "conductivity_over_the_bulk's_if_all_states_had_one_lifetime": 0.8}}, "density_of_states_at_the_chemical_potential_per_eV_and_atom_of_the_conductor": 0.321, "the_bulk's_density_of_states": 0.324, "work_function_eV": 2.39, "excess_energy_eV_per_atom": 0.206, "excess_energy_per_nominal_surface_J_m2": 1.59}, "RPBE": {"lengths_scaled_by": 1.0071, "ballistic_conductance_along": {"[011]": {"in_quanta_of_2e2_over_h_per_nm_of_width": 14.7, "per_area_of_the_cross_section_per_fOhm_m2": 0.988, "the_bulk's_per_fOhm_m2": 1.11, "over_the_bulk's": 0.887, "quanta_with_the_chemical_potential_shifted_by_eV": {"-0.2": 14.6, "-0.1": 15.1, "+0.1": 15.3, "+0.2": 15.1}, "conductivity_over_the_bulk's_if_all_states_had_one_lifetime": 0.796}, "[001]": {"in_quanta_of_2e2_over_h_per_nm_of_width": 13.8, "per_area_of_the_cross_section_per_fOhm_m2": 0.925, "the_bulk's_per_fOhm_m2": 1.03, "over_the_bulk's": 0.898, "quanta_with_the_chemical_potential_shifted_by_eV": {"-0.2": 13.8, "-0.1": 14.1, "+0.1": 14.2, "+0.2": 14.1}, "conductivity_over_the_bulk's_if_all_states_had_one_lifetime": 0.796}}, "density_of_states_at_the_chemical_potential_per_eV_and_atom_of_the_conductor": 0.341, "the_bulk's_density_of_states": 0.344, "work_function_eV": 2.17, "excess_energy_eV_per_atom": 0.155, "excess_energy_per_nominal_surface_J_m2": 1.17}, "PBEsol+SOC": {"lengths_scaled_by": 0.9931, "ballistic_conductance_along": {"[011]": {"in_quanta_of_2e2_over_h_per_nm_of_width": 14.9, "per_area_of_the_cross_section_per_fOhm_m2": 1.01, "the_bulk's_per_fOhm_m2": 1.14, "over_the_bulk's": 0.888, "quanta_with_the_chemical_potential_shifted_by_eV": {"-0.2": 14.7, "-0.1": 15.1, "+0.1": 15.5, "+0.2": 15.5}, "conductivity_over_the_bulk's_if_all_states_had_one_lifetime": 0.799}, "[001]": {"in_quanta_of_2e2_over_h_per_nm_of_width": 13.9, "per_area_of_the_cross_section_per_fOhm_m2": 0.949, "the_bulk's_per_fOhm_m2": 1.05, "over_the_bulk's": 0.901, "quanta_with_the_chemical_potential_shifted_by_eV": {"-0.2": 13.9, "-0.1": 14.2, "+0.1": 14.4, "+0.2": 14.4}, "conductivity_over_the_bulk's_if_all_states_had_one_lifetime": 0.799}}, "density_of_states_at_the_chemical_potential_per_eV_and_atom_of_the_conductor": 0.323, "the_bulk's_density_of_states": 0.324}}, "agreement_on_the_conductance_per_area": {"[011]": {"range_across_methods_as_percent_of_their_mean": 4, "it_is": "below the bulk's in every method"}, "[001]": {"range_across_methods_as_percent_of_their_mean": 3, "it_is": "below the bulk's in every method"}}, "inside_the_film": {"about": "In r²SCAN. The shares of the conductance along [011] weigh each state by its projections on the atoms' spheres, which favour d orbitals.", "layers": 5, "spacings_of_the_top_layers_in_the_bulk_and_here_A": [[2.291, 2.269], [2.291, 2.292], [2.291, 2.292]], "percent_of_the_conductance_by_layer_from_the_top": [["ZrN", 19.5], ["ZrN", 21.3], ["ZrN", 18.4], ["ZrN", 21.3], ["ZrN", 19.5]]}, "structure_in_r²SCAN": {"repeat_A": [[3.2402, 0.0, 0.0], [0.0, 3.2402, 0.0]], "currents'_directions": {"[011]": [1.0, 0.0, 0.0], "[001]": [0.707, 0.707, 0.0]}, "atoms_A": [["N", 1.62, 1.62, 7.448], ["Zr", 0.0, 0.0, 7.63], ["N", 0.0, 0.0, 9.813], ["Zr", 1.62, 1.62, 9.803], ["N", 1.62, 1.62, 12.1], ["Zr", 0.0, 0.0, 12.1], ["N", 0.0, 0.0, 14.387], ["Zr", 1.62, 1.62, 14.397], ["N", 1.62, 1.62, 16.752], ["Zr", 0.0, 0.0, 16.57]]}, "run_times": ["r²SCAN relaxation of a bulk crystal, in VASP, 2 runs (2 atoms): 19 to 39 s each on 16 vCPUs (AMD EPYC, Intel Xeon).", "r²SCAN bands of a bulk crystal, in VASP (2 atoms): 324 s on 16 vCPUs (Intel Xeon).", "PBEsol relaxation of a bulk crystal, in VASP, 2 runs (2 atoms): 15 to 22 s each on 16 vCPUs (AMD EPYC).", "PBEsol bands of a bulk crystal, in VASP (2 atoms): 155 s on 16 vCPUs (AMD EPYC).", "RPBE relaxation of a bulk crystal, in VASP, 2 runs (2 atoms): 8 to 14 s each on 16 vCPUs (AMD EPYC, Intel Xeon).", "RPBE bands of a bulk crystal, in VASP (2 atoms): 183 s on 16 vCPUs (Intel Xeon).", "PBEsol bands with spin–orbit coupling of a bulk crystal, in VASP (2 atoms): 1,030 s on 16 vCPUs (AMD EPYC).", "PBEsol relaxation of a film, in VASP, 2 runs (10 atoms): 136 to 567 s each on 16 vCPUs (AMD EPYC, Intel Xeon).", "r²SCAN relaxation of a film, in VASP (10 atoms): 337 s on 16 vCPUs (AMD EPYC).", "r²SCAN single point of a film, in VASP, 2 runs (10 atoms): 308 to 448 s each on 16 vCPUs (AMD EPYC, Intel Xeon).", "r²SCAN bands of a film, in VASP (10 atoms): 2,452 s on 16 vCPUs (Intel Xeon).", "r²SCAN single point of a bulk crystal, in VASP (2 atoms): 85 s on 16 vCPUs (AMD EPYC).", "PBEsol bands of a film, in VASP (10 atoms): 1,127 s on 16 vCPUs (AMD EPYC).", "PBEsol single point of a bulk crystal, in VASP (2 atoms): 40 s on 16 vCPUs (AMD EPYC).", "RPBE bands of a film, in VASP (10 atoms): 1,228 s on 16 vCPUs (Intel Xeon).", "RPBE single point of a bulk crystal, in VASP (2 atoms): 40 s on 16 vCPUs (AMD EPYC).", "PBEsol bands with spin–orbit coupling of a film, in VASP (10 atoms): 6,035 s on 16 vCPUs (AMD EPYC)."]}